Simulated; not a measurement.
{"formula": "K2CdCr2O8·2H2O", "space_group": "P-1", "property": "phonon spectrum", "method": {"name": "harmonic phonons by finite displacements in r²SCAN", "program": "The DFT code for the forces and phonopy 4.13 for the interpolation, with our own scripts for the force constants and sums", "known_error": "In our tests of r²SCAN on insulators without moments, the highest optical frequency at Γ, without any longitudinal shift, was typically 1.3% from the measured one (91 crystals) and the entropy at 298 K 1.2% (62), with nine in ten within about 6 and 4%, but one soft polar mode was 30% too low."}, "notes": ["The force constants are from frozen waves at 8 distinct wavevectors, on a superlattice that is at least 11 Å across.", "The LO–TO splitting is from Born charges and ε∞ found by perturbation theory with r²SCAN.", "The optical frequencies at Γ are without the shift of the longitudinal modes.", "The sums over the modes are given whether or not the crystal survives to each temperature, and leave out anharmonicity and thermal expansion.", "An instability between the calculated wavevectors could be missed, as could a weak one to a uniform strain.", "The Debye temperature is that of a Debye spectrum with the same mean frequency, and can lie far from the usual one, which rests on the sound waves.", "Wavevectors q are in the reciprocal axes of the conventional cell.", "The remaining notes are on the crystal's structure and ground state.", "In a chromate or an alkali metal's vanadate, the gap in r²SCAN can be too wide, as four were by 15 to 23% in our tests."], "caution": "Some of these results are doubtful; see the notes after them.", "structure": {"cell": {"a": 5.906, "b": 6.417, "c": 7.573, "alpha": 109.42, "beta": 96.54, "gamma": 109.66}, "sites": [["K", "2i", 0.3532, 0.7043, 0.241], ["Cd", "1a", 0, 0, 0], ["Cr", "2i", 0.3234, 0.6531, 0.7595], ["O", "2i", 0.0681, 0.9727, 0.2895], ["O", "2i", 0.1101, 0.6805, 0.8799], ["O", "2i", 0.2395, 0.366, 0.6202], ["O", "2i", 0.355, 0.8118, 0.6314], ["O", "2i", 0.4103, 0.26, 0.0829], ["H", "2i", 0.0621, 0.1474, 0.6832], ["H", "2i", 0.1254, 0.1276, 0.4016]], "relaxed_in": "r²SCAN", "starting_structure": "a calculated one from the Open Quantum Materials Database"}, "values": {"has_imaginary_modes": false, "highest_frequency_cm-1": 3422, "optical_frequencies_at_gamma_cm-1": [61, 76, 77, 82, 91, 114, 118, 124, 124, 133, 136, 142, 144, 147, 164, 173, 178, 197, 202, 220, 226, 238, 343, 350, 357, 365, 368, 388, 390, 394, 396, 414, 422, 429, 646, 647, 707, 757, 800, 858, 863, 874, 877, 897, 901, 904, 984, 987, 1614, 1700, 3269, 3272, 3316, 3343], "highest_longitudinal_frequency_at_gamma_cm-1": 3422, "frequencies_at_zone_boundary_cm-1": {"q = (0, 0, 1/2)": [30, 42, 65, 70, 75, 92, 98, 102, 114, 119, 123, 123, 130, 135, 137, 139, 148, 168, 185, 190, 194, 206, 215, 227, 243, 319, 359, 362, 367, 373, 380, 387, 399, 404, 406, 418, 433, 648, 650, 707, 760, 804, 859, 861, 874, 894, 897, 916, 925, 994, 994, 1618, 1700, 3272, 3273, 3319, 3375], "q = (0, 1/2, 0)": [48, 56, 60, 70, 73, 81, 96, 103, 106, 120, 120, 125, 126, 131, 141, 142, 152, 161, 181, 182, 196, 202, 215, 227, 232, 344, 345, 359, 369, 370, 381, 384, 401, 409, 411, 421, 430, 647, 654, 720, 760, 798, 839, 854, 882, 897, 899, 906, 946, 986, 1006, 1613, 1700, 3272, 3279, 3347, 3364], "q = (1/2, 0, 0)": [49, 56, 60, 79, 80, 86, 93, 102, 108, 122, 124, 129, 135, 144, 146, 146, 157, 157, 173, 178, 196, 214, 216, 225, 239, 335, 346, 356, 367, 374, 380, 394, 401, 406, 409, 415, 428, 647, 656, 714, 762, 802, 839, 882, 885, 893, 899, 914, 951, 978, 990, 1614, 1700, 3273, 3274, 3322, 3355], "q = (0, 1/2, 1/2)": [49, 56, 68, 73, 85, 91, 92, 99, 107, 110, 118, 128, 130, 131, 137, 140, 146, 166, 166, 183, 197, 206, 212, 234, 239, 336, 356, 360, 367, 375, 376, 392, 396, 407, 414, 418, 432, 647, 652, 715, 778, 799, 841, 861, 881, 891, 901, 909, 910, 979, 1022, 1613, 1700, 3276, 3287, 3323, 3363], "q = (1/2, 1/2, 1/2)": [51, 70, 72, 79, 83, 85, 91, 94, 101, 112, 114, 115, 134, 138, 148, 154, 164, 168, 181, 189, 195, 205, 208, 233, 237, 336, 356, 360, 368, 376, 380, 390, 391, 409, 414, 417, 418, 644, 649, 718, 760, 792, 839, 883, 888, 899, 901, 913, 931, 982, 1002, 1615, 1700, 3274, 3274, 3322, 3347], "q = (1/2, 1/2, 0)": [53, 56, 56, 62, 75, 79, 91, 96, 107, 118, 121, 127, 130, 139, 147, 150, 157, 164, 186, 189, 196, 202, 215, 224, 246, 346, 350, 356, 368, 374, 380, 396, 398, 401, 405, 409, 430, 644, 649, 711, 774, 802, 835, 879, 884, 895, 898, 920, 942, 987, 994, 1614, 1701, 3270, 3275, 3325, 3351], "q = (1/2, 0, 1/2)": [61, 75, 77, 80, 82, 93, 96, 103, 109, 117, 121, 129, 133, 133, 147, 150, 157, 162, 172, 180, 195, 211, 222, 226, 233, 318, 353, 362, 363, 372, 379, 393, 398, 404, 418, 421, 422, 649, 658, 710, 758, 792, 846, 885, 886, 895, 897, 910, 938, 978, 997, 1614, 1699, 3275, 3275, 3322, 3346]}, "dispersion_cm-1": {"(ζ, 0, 0)": {"ζ = 0": [0, 0, 0, 61, 76, 77, 82, 95, 114, 118, 124, 125, 133, 140, 142, 144, 157, 164, 173, 182, 202, 207, 220, 226, 253, 343, 350, 357, 365, 368, 388, 390, 395, 396, 414, 423, 429, 646, 656, 707, 765, 800, 859, 863, 877, 897, 901, 904, 951, 987, 987, 1614, 1700, 3272, 3273, 3316, 3361], "ζ = 1/4*": [18, 39, 60, 72, 73, 82, 90, 103, 105, 111, 125, 129, 134, 139, 142, 150, 154, 165, 174, 184, 193, 210, 221, 226, 244, 339, 348, 357, 366, 372, 383, 390, 398, 403, 413, 419, 428, 647, 656, 710, 764, 801, 845, 877, 880, 897, 900, 907, 952, 982, 990, 1614, 1700, 3272, 3274, 3319, 3358], "ζ = 1/2": [49, 56, 60, 79, 80, 86, 93, 102, 108, 122, 124, 129, 135, 144, 146, 146, 157, 157, 173, 178, 196, 214, 216, 225, 239, 335, 346, 356, 367, 374, 380, 394, 401, 406, 409, 415, 428, 647, 656, 714, 762, 802, 839, 882, 885, 893, 899, 914, 951, 978, 990, 1614, 1700, 3273, 3274, 3322, 3355]}, "(0, ζ, 0)": {"ζ = 0": [0, 0, 0, 61, 76, 77, 82, 91, 117, 118, 124, 126, 135, 136, 142, 144, 149, 164, 173, 185, 202, 203, 220, 226, 264, 343, 350, 357, 365, 368, 388, 390, 394, 397, 414, 425, 429, 646, 658, 707, 764, 800, 859, 863, 875, 896, 897, 904, 939, 987, 1005, 1615, 1700, 3272, 3273, 3316, 3421], "ζ = 1/4*": [32, 36, 55, 69, 72, 83, 89, 95, 102, 114, 123, 125, 132, 133, 136, 143, 151, 165, 181, 187, 196, 204, 214, 228, 250, 343, 348, 359, 362, 373, 384, 392, 400, 404, 408, 417, 434, 647, 656, 713, 762, 799, 848, 860, 879, 897, 897, 905, 942, 986, 1006, 1614, 1700, 3271, 3276, 3325, 3399], "ζ = 1/2": [48, 56, 60, 70, 73, 81, 96, 103, 106, 120, 120, 125, 126, 131, 141, 142, 152, 161, 181, 182, 196, 202, 215, 227, 232, 344, 345, 359, 369, 370, 381, 384, 401, 409, 411, 421, 430, 647, 654, 720, 760, 798, 839, 854, 882, 897, 899, 906, 946, 986, 1006, 1613, 1700, 3272, 3279, 3347, 3364]}, "(0, 0, ζ)": {"ζ = 0": [0, 0, 0, 61, 76, 77, 82, 93, 114, 118, 124, 125, 135, 142, 144, 147, 157, 164, 173, 186, 197, 202, 224, 226, 246, 343, 350, 357, 365, 368, 388, 390, 395, 397, 414, 422, 429, 646, 649, 707, 761, 800, 860, 863, 874, 897, 901, 904, 928, 987, 1000, 1618, 1700, 3272, 3275, 3316, 3375], "ζ = 1/4*": [20, 28, 50, 70, 73, 81, 90, 99, 106, 119, 124, 128, 133, 138, 141, 148, 150, 166, 179, 188, 196, 203, 220, 227, 244, 328, 358, 359, 366, 370, 384, 389, 398, 398, 410, 420, 431, 647, 649, 707, 760, 802, 859, 862, 874, 895, 898, 911, 927, 989, 999, 1618, 1700, 3273, 3273, 3318, 3375], "ζ = 1/2": [30, 42, 65, 70, 75, 92, 98, 102, 114, 119, 123, 123, 130, 135, 137, 139, 148, 168, 185, 190, 194, 206, 215, 227, 243, 319, 359, 362, 367, 373, 380, 387, 399, 404, 406, 418, 433, 648, 650, 707, 760, 804, 859, 861, 874, 894, 897, 916, 925, 994, 994, 1618, 1700, 3272, 3273, 3319, 3375]}}, "density_of_states": {"bin_width_cm-1": 200, "percent_of_modes": [37, 21, 7, 8, 15, 1, 0, 0, 4, 0, 0, 0, 0, 0, 0, 0, 7, 0]}, "mean_frequency_cm-1": 638, "mean_frequency_by_element_cm-1": {"K": 126, "Cd": 119, "Cr": 444, "O": 420, "H": 1663}, "debye_temperature_of_the_mean_frequency_K": 1223, "widest_gap_cm-1": 1567, "branch_groups": [{"branches": 25, "range_cm-1": [0, 264], "kinetic_energy_percent": {"O": 52, "K": 24, "Cd": 11, "Cr": 11}}, {"branches": 12, "range_cm-1": [318, 434], "kinetic_energy_percent": {"O": 87, "Cr": 10}}, {"branches": 2, "range_cm-1": [644, 662], "kinetic_energy_percent": {"H": 94}}, {"branches": 1, "range_cm-1": [707, 720], "kinetic_energy_percent": {"H": 93}}, {"branches": 2, "range_cm-1": [757, 804], "kinetic_energy_percent": {"H": 91}}, {"branches": 7, "range_cm-1": [832, 960], "kinetic_energy_percent": {"O": 65, "Cr": 20, "H": 15}}, {"branches": 2, "range_cm-1": [977, 1022], "kinetic_energy_percent": {"O": 70, "Cr": 29}}, {"branches": 1, "range_cm-1": [1613, 1619], "kinetic_energy_percent": {"H": 94}}, {"branches": 1, "range_cm-1": [1699, 1701], "kinetic_energy_percent": {"H": 94}}, {"branches": 2, "range_cm-1": [3268, 3296], "kinetic_energy_percent": {"H": 94}}, {"branches": 2, "range_cm-1": [3316, 3422], "kinetic_energy_percent": {"H": 94}}], "zero_point_energy_meV_per_atom": 118.6, "vibrational_free_energy_meV_per_atom": {"50 K": 118, "100 K": 116, "200 K": 105, "298 K": 87, "600 K": 2, "1000 K": -160}, "vibrational_entropy_J_per_K_mol_atoms": {"50 K": 2.2, "100 K": 6.6, "200 K": 14.3, "298 K": 20.2, "600 K": 33.2, "1000 K": 44.1}, "isochoric_heat_capacity_J_per_K_mol_atoms": {"50 K": 4.2, "100 K": 8.6, "200 K": 13.5, "298 K": 16.3, "600 K": 20.4, "1000 K": 22.3}, "isochoric_specific_heat_at_298_K_J_per_g_K": 0.677, "mean_on_site_force_constant_N_per_m": {"K": 42, "Cd": 142, "Cr": 1005, "O": 316, "H": 245}, "rms_displacement_along_one_axis_at_298_K_Å": null, "rms_displacement_along_one_axis_at_0_K_Å": null, "rms_displacement_by_axis_at_298_K_Å": null}, "ground_state": {"method": "r²SCAN", "program": "dft", "energy_above_hull_meV_per_atom": 0, "magnetic_order": "none"}, "notes_on_the_results": {"notes": ["No mode is imaginary at the wavevectors that were calculated. Between them the interpolation dips to 23i cm⁻¹ in a few modes, which is probably its own error. Calculated directly at q = (1/5, −1/5, 0), where it gave 22i, the lowest mode is 25 cm⁻¹.", "The zone's boundary is listed only where a wave doubles the cell. The softest mode there has 33% of its kinetic energy on Cd, 31% on O, 21% on Cr and 15% on K, and moves the atoms mostly along a.", "The displacements are unsettled and may be far off, and the sums at 50 to 200 K are less sure than the rest, since they rest on the longest waves, which the interpolation makes too soft.", "The dispersion's lines are in the reciprocal axes of the conventional cell, and run from Γ up to the wave that doubles the primitive cell. A point with * is interpolated, which is least sure for the lowest branches, and can make a real mode imaginary. At ζ = 0 the longitudinal modes have their shift for that direction. Here the interpolation may well make the lowest modes too soft."]}, "run_times": {"this_property": ["r²SCAN single point, 309 runs: from 8 s (19 atoms, 80 k-points) to 61 s (95 atoms, 16 k-points) on 16 vCPUs (AMD EPYC), summing to 2.0 h.", "r²SCAN DFPT permittivity and Born charges with their ground state (19 atoms, 48 k-points, further k-points of its own for the field's response): 18 s on 16 vCPUs (AMD EPYC).", "phonopy, phonon spectrum and thermal properties from given force constants (19 atoms): 10 s on 4 vCPUs (AMD EPYC).", "phonopy, phonon density of states from given force constants (19 atoms): 4 s on 4 vCPUs (AMD EPYC).", "phonopy, phonon dispersion from given force constants (19 atoms): 2 s on 4 vCPUs (AMD EPYC).", "Together these used 32 vCPU-hours."]}}